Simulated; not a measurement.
{"formula": "ScNi2In", "space_group": "Fm-3m", "property": "surface energy and work function", "of": {"face": "(1 1 0)", "termination": "ScNi2In, with ScNi2In at 2.20 Å beneath it as cut"}, "method": {"name": "r²SCAN on a slab", "program": "dft", "known_error": "In our r²SCAN tests, work functions were 0.2 eV too low on average and up to 0.7 (37 faces of 16 crystals), and five elements' mean surface energies within 21% of measurement; compounds' are untested."}, "notes": ["The slab has no spin, so any moment that Ni would take up at the face is left out.", "The surface stress is rough: in our test on one face of a metal, it went from 0.8 to 1.9 N/m with the mesh and the thickness.", "The cut breaks 14.6 Ni–In (2.69 Å), 14.6 Ni–Ni (3.11 Å), 14.6 Sc–In (3.11 Å) and 14.6 Sc–Ni (2.69 Å) bonds per nm², for the two new faces together.", "The slab is bare and stoichiometric. A learned potential (PET-OMat) chose its cut and starting positions, from which r²SCAN relaxed it. A reconstruction may have been missed, and no other thickness was tried."], "values": {"surface_energy_J_per_m2": 1.44, "work_function_eV": 4.01, "tensile_surface_stress_averaged_over_directions_N_per_m": 2.0, "outer_atoms_move_out_from_slab_middle_A": {"Sc": 0.01, "Ni": -0.2, "In": 0.14}}, "structure": {"cell": {"a": 6.221}, "sites": [["Sc", "4a", 0, 0, 0], ["Ni", "8c", 0.25, 0.25, 0.25], ["In", "4b", 0.5, 0.5, 0.5]], "relaxed_in": "r²SCAN", "starting_structure": "a calculated one from the Materials Project", "slab": {"atoms": 28, "thickness_A": 15.4, "surface_cell": {"a": 4.4, "b": 6.22, "gamma": 90.0}}}, "ground_state": {"method": "r²SCAN", "program": "dft", "energy_above_hull_meV_per_atom": 7, "magnetic_order": "none"}, "run_times": {"this_property": ["The learned potential PET-OMat, first guess at the structure, which DFT may not use (4 atoms): 8 s on 4 vCPUs (AMD EPYC).", "The learned potential PET-OMat, screening and relaxations of candidate slabs, 3 runs (at most 112 atoms): from 22 s (1 face) to 76 s (8 faces) on 16 vCPUs, summing to 2.1 min.", "r²SCAN relaxation in a fixed cell, 5 runs (cell with vacuum): from 20 s (16 atoms, 81 k-points, 4 steps) to 69 s (32 atoms, 45 k-points, 5 steps) on 16 vCPUs (AMD EPYC), summing to 3.4 min.", "r²SCAN single point, 6 runs: from 31 s (4 atoms, 3,549 k-points) to 83 s (28 atoms, 117 k-points, cell with vacuum) on 4 vCPUs, summing to 4.9 min.", "r²SCAN single point, 4 runs: from 28 s (20 atoms, 169 k-points, cell with vacuum) to 95 s (32 atoms, 104 k-points, cell with vacuum) on 16 vCPUs (AMD EPYC), summing to 3.8 min.", "Together these used 2.8 vCPU-hours.", "These runs were for 5 cuts of its faces together."]}}